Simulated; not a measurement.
{"formula": "Tb5Br8", "space_group": "C2/m", "property": "Bader charges", "method": {"name": "r²SCAN+rVV10, with Bader's analysis of the density", "program": "our DFT code", "known_error": "In our tests on ten compounds of lanthanides with 4f in the core, our DFT code's charge on the lanthanide was 0.03 to 0.08 e higher than VASP's, and no other element's differed by more."}, "notes": ["Sites are numbered by element in the order of the structure's list, and are given only where an element's atoms differ by 0.05 e or more.", "A range is over the atoms of one site, which the magnetic order or its distortion makes unlike.", "A Bader charge is not an oxidation state: in a salt it's usually smaller, and in an alloy it also counts how the atoms share the space.", "Our own script averages the atoms' charges, and gives any maximum of the density on a bond between two like atoms of a non-metal or metalloid to those atoms.", "Electrons between the atoms, as in an electride, count as an atom's unless the density has a maximum there.", "The remaining notes are on the crystal's structure and ground state.", "Tb is calculated as trivalent, with its 4f electrons held in the core, so their moment and levels are left out. Its PAW file is pslibrary's, regenerated with an added f projector that was set by agreement with VASP.", "Without a U, r²SCAN+rVV10 can turn an insulating oxide or halide with moments into a metal.", "r²SCAN+rVV10 can give a metal moments that are too large, or that the real one lacks, and can choose the wrong order."], "caution": "The crystal's structure or ground state is in some doubt; see the notes after the results.", "values": {"mean_charges_e": {"Tb": 1.2, "Br": -0.75}, "charges_of_unlike_sites_e": {"Tb1": 1.83, "Tb2": 1.16, "Tb3": {"from": 0.89, "to": 0.95}}, "mean_basin_volumes_Å3": {"Tb": 22.2, "Br": 35.3}}, "structure": {"cell": {"a": 19.773, "b": 3.87, "c": 13.875, "beta": 132.05}, "sites": [["Tb", "2a", 0, 0, 0], ["Tb", "4i", 0.149, 0, 0.662], ["Tb", "4i", 0.4835, 0, 0.6248], ["Br", "4i", 0.0381, 0, 0.2356], ["Br", "4i", 0.2901, 0, 0.4214], ["Br", "4i", 0.3251, 0, 0.1599], ["Br", "4i", 0.3613, 0, 0.8978]], "relaxed_in": "r²SCAN+rVV10", "starting_structure": "a calculated one from the Materials Project"}, "ground_state": {"method": "r²SCAN+rVV10", "program": "our DFT code", "energy_above_hull_meV_per_atom": 61, "magnetic_order_without_4f_moments": "ferrimagnetic", "kind_of_order_is_decided_in_this_method": false}, "notes_on_the_results": {"notes": ["The remaining notes are on the crystal's structure and ground state.", "The magnetic order is undecided, since the lowest states are too close to rank with confidence.", "In its magnetic order, a distortion shifts atoms by up to 0.01 Å, which is averaged out in the structure that is given."]}, "run_times": {"this_property": ["Our DFT code, r²SCAN+rVV10 single point with Bader charges (26 atoms, 160 k-points, spin-polarised): 5.1 min on 16 vCPUs (AMD EPYC)."]}}